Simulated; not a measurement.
{"formula": "CaPd6Cu6", "space_group": "Immm", "property": "Bader charges", "method": {"name": "r²SCAN, with Bader's analysis of the density", "program": "our DFT code", "known_error": "In our tests on over 100 crystals, our DFT code's and VASP's mean charges of an element differed by 0.01 e in the median, and by about 0.3 e at most, in perchlorates, where our DFT code's match a calculation with all the electrons."}, "notes": ["Sites are numbered by element in the order of the structure's list, and are given only where an element's atoms differ by 0.05 e or more.", "A Bader charge is not an oxidation state: in a salt it's usually smaller, and in an alloy it also counts how the atoms share the space.", "Our own script averages the atoms' charges, and gives any maximum of the density on a bond between two like atoms of a non-metal or metalloid to those atoms.", "Electrons between the atoms, as in an electride, count as an atom's unless the density has a maximum there."], "values": {"mean_charges_e": {"Ca": 1.41, "Pd": -0.32, "Cu": 0.09}, "charges_of_unlike_sites_e": {"Pd1": -0.27, "Pd2": -0.42, "Pd3": -0.28}, "mean_basin_volumes_Å3": {"Ca": 12.3, "Pd": 17.1, "Cu": 11.7}}, "structure": {"cell": {"a": 4.917, "b": 8.582, "c": 8.776}, "sites": [["Ca", "2a", 0, 0, 0], ["Pd", "4g", 0, 0.345, 0], ["Pd", "4h", 0, 0.3067, 0.5], ["Pd", "4i", 0, 0, 0.3486], ["Cu", "4j", 0.5, 0, 0.2354], ["Cu", "8k", 0.25, 0.25, 0.25]], "relaxed_in": "r²SCAN", "starting_structure": "a calculated one from the Alexandria database"}, "ground_state": {"method": "r²SCAN", "program": "our DFT code", "energy_above_hull_meV_per_atom": 0, "magnetic_order": "none"}, "run_times": {"this_property": ["Our DFT code, r²SCAN single point with Bader charges (13 atoms, 500 k-points): 19 s on 16 vCPUs (AMD EPYC)."]}}